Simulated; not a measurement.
{"formula": "InAlS2", "space_group": "C2/c", "property": "band gap under pressure", "method": {"name": "r²SCAN+rVV10, from cells of slightly less and more volume with the shape and atoms relaxed, at 0 K", "program": "dft", "known_error": "In our tests of r²SCAN on nine mostly stiff crystals without moments, the gap's dE/d ln V was on average 1.0 eV from the measured one and its dE/dP 7 meV per GPa, though a soft crystal's error per GPa can be many times that."}, "caution": "The crystal's structure or ground state is in some doubt; see the notes after the results.", "structure": {"cell": {"a": 9.876, "b": 8.133, "c": 5.87, "beta": 126.24}, "sites": [["In", "4e", 0, 0.0687, 0.25], ["Al", "4e", 0, 0.5109, 0.25], ["S", "8f", 0.1513, 0.3492, 0.64]], "relaxed_in": "r²SCAN+rVV10", "starting_structure": "a calculated one from the Alexandria database"}, "values": {"gap_slope_with_pressure_meV_per_GPa": -174, "gap_slope_with_log_volume_eV": 4.14, "least_direct_gap_slope_with_log_volume_eV": 3.68, "hydrostatic_bulk_modulus_GPa": 23.8}, "ground_state": {"method": "r²SCAN+rVV10", "program": "dft", "energy_above_hull_meV_per_atom": 62, "band_gap_eV": 0.66, "magnetic_order": "none"}, "notes_on_the_results": {"notes": ["With 2% less and more volume (steps of 0.02 in ln V), and the shape and atoms relaxed, the pressure changes by +0.51 and −0.45 GPa, which is a bulk modulus of 23.8 GPa. Each 1% of volume changes a by 0.18%, b by 0.51% and c by 0.07%, and the angles too.", "The r²SCAN+rVV10 gap changes by −80 meV when squeezed and by +85 meV when stretched, so dE/d ln V is 4.14 eV and dE/dP is −173.7 meV per GPa.", "The least direct gap changes by −71 meV when squeezed and by +76 meV when stretched, so its dE/d ln V is 3.68 eV and its dE/dP is −154.3 meV per GPa.", "The remaining notes are on the crystal's structure and ground state.", "The crystal's relaxation began in space group P-1 with 8 atoms in the primitive cell, and ended within 0.03 Å of the higher symmetry of space group C2/c.", "The crystal lies 62 meV per atom above another structure of this formula, one from OQMD in space group I4/mcm.", "At its size, the gap in r²SCAN+rVV10 is typically 20 to 40% too narrow, by our tests, and can be under half the real one."]}, "run_times": {"this_property": ["r²SCAN+rVV10 relaxation in a fixed cell, 9 runs (8 atoms, 252 k-points): from 10 s (1 step) to 29 s (6 steps) on 16 vCPUs (AMD EPYC), summing to 2.7 min.", "r²SCAN+rVV10 single point with band energies, 3 runs (8 atoms, 150 k-points, bands at 109 k-points): 8 to 9 s each on 16 vCPUs, summing to 26 s.", "Together these used 50 vCPU-minutes."]}}